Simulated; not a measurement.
{"formula": "La2NiRu2", "space_group": "Immm", "property": "electric field gradients and quadrupole couplings", "method": {"name": "r²SCAN", "program": "our DFT code", "known_error": "In our tests on 74 crystals, 83 quadrupole couplings of various elements lay typically 10% from the measured ones, and within 25% four times in five, though small ones can be far off."}, "notes": ["The gradients are for atoms at rest. Vzz is the tensor's principal value of largest size. A coupling is the size of eQVzz/h, for the isotope's tabulated quadrupole moment Q (Stone, IAEA, INDC(NDS)-0833, 2021).", "The gradient at Ni is less sure than the known error says. In our repeats of gradients over 0.3 × 10²¹ V/m² that passed our other checks, our DFT code's and VASP's sizes differed by over a quarter at 17 of 48 sites of Ni and 12 of 44 of Ir, against 4% of all others."], "caution": "Some of these results are doubtful; see the notes after them.", "values": {"sites": {"La": {"Vzz_1e21_V_per_m2": -11.2, "asymmetry": 0.76, "Vzz_axis": "along c", "isotope": "139La", "quadrupole_coupling_size_MHz": 55.8, "highest_NQR_line_MHz": 11.2}, "Ni": {"Vzz_1e21_V_per_m2": 3.27, "asymmetry": 0.76, "isotope": "61Ni", "quadrupole_coupling_size_MHz": 12.8, "highest_NQR_line_MHz": 7.0}, "Ru": {"Vzz_1e21_V_per_m2": -7.93, "asymmetry": 0.77, "isotope": "101Ru", "quadrupole_coupling_size_MHz": 88.3, "highest_NQR_line_MHz": 24.2}}}, "structure": {"cell": {"a": 4.622, "b": 4.904, "c": 9.283}, "sites": [["La", "4i", 0, 0, 0.3098], ["Ni", "2b", 0, 0.5, 0.5], ["Ru", "4g", 0, 0.252, 0]], "relaxed_in": "r²SCAN", "starting_structure": "a calculated one from the Alexandria database"}, "ground_state": {"method": "r²SCAN", "program": "our DFT code", "energy_above_hull_meV_per_atom": 49, "magnetic_order": "none"}, "notes_on_the_results": {"notes": ["At Ni and Ru, a coarser mesh of k-points may change the gradient by up to a quarter, or by 0.04 × 10²¹ V/m² where it is small."]}, "run_times": {"this_property": ["Our DFT code, r²SCAN single point with electric field gradients (5 atoms, 3,888 k-points): 23 s on 16 vCPUs (AMD EPYC).", "Our DFT code, r²SCAN single point with electric field gradients (5 atoms, 2,000 k-points): 40 s on 4 vCPUs (AMD EPYC).", "Together these used 8.8 vCPU-minutes."]}}